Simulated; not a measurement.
{"material": "amorphous P₀.₇Ga₀.₃O₂.₂ on GaN", "family": "amorphous insulators on GaN and silicon carbide", "design": {"channel": "GaN", "host": "P", "guest": "Ga", "share": 0.3, "nitrogen": 0}, "what": "band alignment of amorphous P₀.₇Ga₀.₃O₂.₂ on GaN(0001)", "method": "The line-up is the mean of 10 stacks in r²SCAN, and the insulator's edges are the median of 6 vibrating cells in dielectric-dependent PBE0. All were quenched with the learned potential PET-MAD. The channel's edges are HSE06's, with spin–orbit coupling. The code is our DFT code, but for the channel's lattice and spin–orbit shift and the permittivity, which are VASP's. The interfaces are abrupt, with no interlayer. A stack has a gap if r²SCAN gives it over 0.3 eV at its one k-point. The others are averaged in, and the barriers are unsound if they are the majority. The optical permittivity is from r²SCAN in VASP.", "check_against_measurements": {"summary": "Barriers for holes were compared with 18 photoemission values from three groups, mostly of simple oxides on GaN. A change of insulator within one group's values was 0.63 eV off, against 1.03 eV for predicting no change, but among the metal oxides alone it was hardly better than predicting no change. Barriers for electrons failed the same check (1.6 eV off, no better than no change), and oxynitrides, the interface's own dipole and the other properties are unchecked.", "properties": {"barrier for holes": {"bar": "missed, with an error in a change of 0.63 eV, where 0.5 was allowed and predicting no change gives 1.03", "least_change_taken_as_resolved": "0.65 eV"}}, "failed": {"barrier for electrons": "an error in a change of 1.63 eV, against a bar of 0.50 and 1.60 for predicting no change"}}, "known_limit": "Against 12 measured cases on GaN and SiC, ten of this method's conduction edges were within about 0.8 eV, as often high as low. MgO's was about 3 eV too low, and that of an oxide of Al and Ti 1.5 eV too high. So a change in the barrier for electrons between insulators was no better than predicting none.", "caveats": ["By our own rule, a cell is partly crystallised if its cations' strongest Bragg peak is over half a perfect crystal's. Glassy ones have 0.15 to 0.4 of it, and some lie between.", "The hybrid's gaps of these glasses can miss those of real films by about 2 eV either way. Silica's is 9.9 eV against a measured 8.9 (Afanas'ev and Stesmans, 2000), and MgO's barriers on GaN are 2.3 eV for holes and 0.1 for electrons, against a measured 1.2 and 2.8 (Supardan and colleagues, 2019)."], "percent_of_stacks_with_a_gap": 90.0, "channel_gap_ev": 3.154, "values": {"electron_barrier_ev": 3.382, "hole_barrier_ev": 1.928, "insulator_gap_ev": 8.463, "density_g_cm3": 2.578, "optical_permittivity": 2.176}, "standard_errors_of_sampling": {"electron_barrier_ev": 0.223, "hole_barrier_ev": 0.216, "insulator_gap_ev": 0.183, "density_g_cm3": 0.066, "optical_permittivity": 0.039}, "partly_crystallised_but_counted_with_the_rest": {"stacks": "0 of 10", "cells_of_the_glass": "0 of 6"}, "definitions": "The barrier for holes is the channel's valence edge less the insulator's, and that for electrons is the insulator's conduction edge less the channel's. By our own rule, the glass's valence edge passes over one filled level for every 20 anions, which in oxides usually puts it 0.2 to 0.7 eV under the highest, and with nitrogen can put it further. Its conduction edge passes over up to as many empty levels that are spread over fewer than ten atoms.", "run_times": ["r²SCAN and HSE06 on the channel's crystal in our DFT code (4 atoms): 11 s on 16 vCPUs (Intel Xeon).", "melt, quench and vibrations of the glass with PET-MAD, 6 runs (115 atoms): 1,329 to 2,860 s each on 4 vCPUs (AMD EPYC, Intel Xeon).", "r²SCAN relaxation of the glass in our DFT code, 6 runs (115 atoms): 290 to 589 s each on 16 vCPUs (Intel Xeon).", "levels of the glass in our DFT code, once with HSE06 and twice with dielectric-dependent PBE0, 6 runs (115 atoms): 398 to 894 s each on 16 vCPUs (Intel Xeon).", "melt and quench of the insulator on the channel with PET-MAD, 10 runs (292 atoms): 1,514 to 2,509 s each on 16 vCPUs (AMD EPYC).", "r²SCAN relaxation of the stack in our DFT code, 10 runs (382 atoms): 618 to 1,331 s each on 16 vCPUs (Intel Xeon)."]}